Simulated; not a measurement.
{"material": "GaN with Sc on 58.3% of the cation sites, stress-free", "wanted": "its permittivity, stiffness and piezoelectric constants", "series": ["GaN with n Sc on cation sites, in a cell of 48 formula units, stress-free: the number n changes"], "method": "Plane-wave PAW DFT in our DFT code, at 0 K, in a neutral periodic cell of 48 formula units, Sc28Ga20N48, with a smooth cutoff centred at 570 eV (510 in HSE06). Structures were searched with the learned potential PET-MAD, and relaxed on the forces of r²SCAN+rVV10. The cations are in one fixed quasi-random arrangement. The cell's a and c are relaxed, and it keeps its hexagonal shape. Values in r²SCAN, PBEsol, LDA and HSE06 are each relaxed again in that functional, on its own lattice. Gaps are between the last filled and the first empty level on four k-points that include Γ, after a search for lower electronic states. Optical permittivities and Born charges are by perturbation theory, on k-points that our DFT code refines. The ions' harmonic response, the stiffness and the Berry phases are by finite differences on a shifted 2×2×2 k-mesh, and in HSE06 on those four points.", "definitions": "Permittivities are relative and at fixed strain, stiffnesses are at fixed field, and piezoelectric constants are the proper ones. All are those of one domain, with no part from moving walls, hopping defects or a change of phase. Axis 3 is c, from a cation to the anion that it bonds along c, and the tensors are averaged about it. d33f = e33/C33 and e31f = e31 − e33·C13/C33 are a clamped film's, kt² = e33²/(e33² + ε₀·ε33·C33), and the sound speed is the longitudinal one at open circuit. The effective polar frequency is that at which one vibration with all the Born charges' strength would give the ions' part of the permittivity. The shifts are means along axis 3, for a field or a strain along it, and linearity is tested only there. Coordinations are Hoppe's effective ones.", "known_errors": ["Mean errors of r²SCAN+rVV10 against measurements at room temperature, with marks that were set beforehand: undoped wurtzites' stiffness, 5% on 15 values (mark 10%); undoped wurtzites' piezoelectric constants, 17% on 6 values (mark 20%); undoped wurtzites' static permittivity, 8% on 5 values (mark 15%); d33 in wurtzite alloys other than AlScN, 57% on 4 values (mark 30%), which misses; their gain in d33, 37% on 6 changes with doping (mark 50%); wurtzites' optical permittivity, 12% on 11 values (mark 10%) and 37% on 5 changes with doping (mark 50%), which misses.", "For GaN alone, the sizes were off by these amounts: static permittivity +0 to +1% (2 values); stiffness −2 to +5% (5 values); optical permittivity +1% (1 value).", "Most alloys' measured values are films' or resonators', and laboratories differ by up to about half, so that error may not all be the method's. Strained films, GaN's piezoelectric constants and hosts other than AlN, GaN and ZnO weren't checked against measurements.", "Against denser k-meshes, in three alloys, the semilocal permittivities, stiffnesses and e33 moved by 0.2% at most, and the shears' e by under 2%.", "In 8 polar cells VASP, along our DFT code's patterns of shifts, differed on average by 12.6% in the ions' part of ε33, 1.2% in e33 and 0.3% in C33.", "In 12 nitride alloys, the standard deviation between two or three quasi-random arrangements was 0 to 8% in e33, 1 to 12% in d33f and 0 to 5% in ε33."], "doubts": ["Some of these results are doubtful; see the notes after them."], "phases": {"wurtzite": {"static_permittivity_33": {"r²SCAN+rVV10": 20.66, "r²SCAN": 18.82, "PBEsol": 23.59, "LDA": 25.57, "HSE06": 17.94}, "static_permittivity_11": {"r²SCAN+rVV10": 11.48, "r²SCAN": 11.46, "PBEsol": 12.25, "LDA": 12.12, "HSE06": 10.92}, "optical_permittivity_33": {"r²SCAN+rVV10": 6.36, "r²SCAN": 6.27, "PBEsol": 7.1, "LDA": 7.15, "HSE06": 5.8}, "optical_permittivity_11": {"r²SCAN+rVV10": 6.06, "r²SCAN": 5.98, "PBEsol": 6.64, "LDA": 6.66, "HSE06": 5.54}, "e33_C_per_m2": {"r²SCAN+rVV10": 4.03, "r²SCAN": 3.59, "PBEsol": 4.34, "LDA": 4.74, "HSE06": 3.57}, "e31_C_per_m2": {"r²SCAN+rVV10": -0.8, "r²SCAN": -0.69, "PBEsol": -0.83, "LDA": -0.95, "HSE06": -0.68}, "e15_C_per_m2": {"r²SCAN+rVV10": -0.11, "r²SCAN": -0.11, "PBEsol": -0.1, "LDA": -0.1, "HSE06": -0.11}, "d33_pm_per_V": {"r²SCAN+rVV10": 142.5, "r²SCAN": 135.7, "PBEsol": 157.4, "LDA": 116.1, "HSE06": 152.1}, "d31_pm_per_V": {"r²SCAN+rVV10": -46.0, "r²SCAN": -44.4, "PBEsol": -50.1, "LDA": -36.9, "HSE06": -49.5}, "d15_pm_per_V": {"r²SCAN+rVV10": -1.1, "r²SCAN": -1.2, "PBEsol": -1.1, "LDA": -1.0, "HSE06": -1.2}, "d33f_pm_per_V": {"r²SCAN+rVV10": 35.41, "r²SCAN": 32.21, "PBEsol": 39.93, "LDA": 37.48, "HSE06": 32.69}, "e31f_C_per_m2": {"r²SCAN+rVV10": -5.49, "r²SCAN": -4.87, "PBEsol": -5.91, "LDA": -5.99, "HSE06": -4.99}, "thickness_coupling_kt2_percent": {"r²SCAN+rVV10": 43.8, "r²SCAN": 41.0, "PBEsol": 45.3, "LDA": 44.0, "HSE06": 42.4}, "C33_GPa": {"r²SCAN+rVV10": 114, "r²SCAN": 112, "PBEsol": 109, "LDA": 126, "HSE06": 109}, "C11_GPa": {"r²SCAN+rVV10": 263, "r²SCAN": 259, "PBEsol": 254, "LDA": 270, "HSE06": 265}, "C12_GPa": {"r²SCAN+rVV10": 165, "r²SCAN": 154, "PBEsol": 163, "LDA": 179, "HSE06": 154}, "C13_GPa": {"r²SCAN+rVV10": 132, "r²SCAN": 130, "PBEsol": 127, "LDA": 135, "HSE06": 132}, "C44_GPa": {"r²SCAN+rVV10": 100, "r²SCAN": 93, "PBEsol": 97, "LDA": 105, "HSE06": 96}, "sound_speed_along_c_km_per_s": {"r²SCAN+rVV10": 6.68, "r²SCAN": 6.49, "PBEsol": 6.59, "LDA": 6.91, "HSE06": 6.5}, "gap_eV": {"r²SCAN+rVV10": 2.72, "r²SCAN": 2.95, "PBEsol": 2.16, "LDA": 1.89, "HSE06": 3.72}, "lattice_constants_A": {"r²SCAN+rVV10": [3.463, 4.884], "r²SCAN": [3.45, 4.981], "PBEsol": [3.471, 4.817], "LDA": [3.455, 4.71], "HSE06": [3.443, 4.994]}, "what_explains_them_in_r²SCAN+rVV10": {"c_over_a": 1.41, "mean_u": 0.4246, "least_and_most_buckling_of_a_column_A": [0.25, 0.5], "volume_per_cation_site_A3": 25.35, "density_g_per_cm3": 4.538, "by_element": {"Sc": {"coordination": 4.1, "bond_A": 2.103, "bader_charge_e": 1.89, "born_charge_11_33_e": [3.09, 3.43], "shift_against_N_pm_per_MV_per_cm": 0.71, "shift_against_N_pm_per_percent_of_strain": 2.62}, "Ga": {"coordination": 4.0, "bond_A": 1.972, "bader_charge_e": 1.63, "born_charge_11_33_e": [2.82, 2.94], "shift_against_N_pm_per_MV_per_cm": 0.48, "shift_against_N_pm_per_percent_of_strain": 1.7}, "N": {"coordination": 3.9, "bond_A": 2.039, "bader_charge_e": -1.78, "born_charge_11_33_e": [-2.98, -3.22]}}, "largest_shear_stress_that_the_held_shape_leaves_GPa": 0.2, "effective_polar_frequency_11_33_per_cm": [537, 359], "ions'_part_of_the_permittivity_33": {"linear": 14.3, "between fields of ±1 MV/cm": 14.32}, "with_the_ions_clamped": {"e33_C_per_m2": -0.58, "C33_GPa": 297}, "ions'_part_of_e33_C_per_m2": {"linear": 4.6, "between strains of ±0.5%": 4.6}}}}, "changes": {"from": "GaN, stress-free", "the wurtzite phase's static permittivity along c": {"r²SCAN+rVV10": 10.12, "r²SCAN": 8.19, "PBEsol": 12.4, "LDA": 14.87, "HSE06": 7.66, "methods_agree_on_the_sign": "yes"}, "the wurtzite phase's e33, in C/m²": {"r²SCAN+rVV10": 3.24, "r²SCAN": 2.86, "PBEsol": 3.59, "LDA": 3.93, "HSE06": 2.8, "methods_agree_on_the_sign": "yes"}, "the wurtzite phase's d33 with its plane clamped, in pm/V": {"r²SCAN+rVV10": 33.45, "r²SCAN": 30.39, "PBEsol": 37.97, "LDA": 35.5, "HSE06": 30.77, "methods_agree_on_the_sign": "yes"}, "the wurtzite phase's thickness coupling kt², in %": {"r²SCAN+rVV10": 42.2, "r²SCAN": 39.6, "PBEsol": 43.8, "LDA": 42.3, "HSE06": 40.8, "methods_agree_on_the_sign": "yes"}, "the wurtzite phase's C33, in GPa": {"r²SCAN+rVV10": -290, "r²SCAN": -287, "PBEsol": -273, "LDA": -283, "HSE06": -292, "methods_agree_on_the_sign": "yes"}}, "r²SCAN+rVV10_structure_of_the_wurtzite_phase": {"cell_A": [[10.388, 0.0, 0.0], [0.0, 11.995, 0.0], [0.0, 0.0, 9.767]], "fractional_positions": {"Sc": "0.9951 0.0052 0.9838; 0.9952 0.1626 0.2484; 0.1621 0.4149 0.2362; 0.9953 0.4983 0.9878; 0.1640 0.7483 0.0010; 0.1589 0.9200 0.2486; 0.9941 0.4931 0.5034; 0.1549 0.7492 0.4910; 0.1661 0.9177 0.7416; 0.3363 0.0024 0.0011; 0.5022 0.2545 0.9854; 0.3362 0.1748 0.2562; 0.3402 0.0003 0.4912; 0.3276 0.1687 0.7378; 0.5082 0.4189 0.7339; 0.3400 0.4958 0.9962; 0.5020 0.7513 0.9857; 0.3382 0.6676 0.2531; 0.3269 0.4894 0.4930; 0.5138 0.7551 0.5039; 0.3298 0.6640 0.7379; 0.6735 0.9976 0.9932; 0.6652 0.1635 0.2448; 0.8309 0.4138 0.2385; 0.8400 0.7516 0.9887; 0.6723 0.6729 0.2358; 0.6742 0.5008 0.4853; 0.8330 0.9175 0.7284", "Ga": "0.1639 0.2473 0.0066; 0.9990 0.0101 0.5148; 0.1559 0.2520 0.5081; 0.9930 0.1805 0.7602; 0.1607 0.4120 0.7647; 0.9925 0.6690 0.2569; 0.9971 0.6598 0.7527; 0.4997 0.4104 0.2664; 0.5083 0.2439 0.5179; 0.5114 0.9181 0.2573; 0.5054 0.9207 0.7545; 0.8327 0.2523 0.0085; 0.6698 0.0073 0.5100; 0.8309 0.2476 0.5081; 0.6736 0.1679 0.7634; 0.8264 0.4152 0.7631; 0.6609 0.4950 0.0159; 0.8349 0.9142 0.2638; 0.8320 0.7479 0.5107; 0.6758 0.6591 0.7641", "N": "0.9861 0.9949 0.2006; 0.1641 0.2443 0.2059; 0.9950 0.1667 0.4631; 0.1584 0.4062 0.4501; 0.0009 0.0188 0.7204; 0.1497 0.2577 0.7072; 0.9961 0.1824 0.9609; 0.1672 0.4073 0.9712; 0.9952 0.5111 0.2059; 0.1595 0.7464 0.2265; 0.9835 0.6654 0.4588; 0.1550 0.9247 0.4712; 0.9957 0.4929 0.7263; 0.1535 0.7446 0.7097; 0.0027 0.6640 0.9508; 0.1673 0.9182 0.9640; 0.3440 0.0000 0.2263; 0.5014 0.2592 0.2019; 0.3333 0.1758 0.4799; 0.5033 0.4037 0.4769; 0.3428 0.9947 0.7098; 0.5116 0.2440 0.7233; 0.3235 0.1719 0.9560; 0.5115 0.4229 0.9463; 0.3432 0.4944 0.2229; 0.5007 0.7607 0.2094; 0.3372 0.6667 0.4754; 0.5187 0.9244 0.4593; 0.3202 0.4903 0.7147; 0.5160 0.7510 0.7243; 0.3323 0.6645 0.9603; 0.5023 0.9204 0.9528; 0.6743 0.9891 0.2082; 0.8311 0.2469 0.2057; 0.6683 0.1660 0.4616; 0.8340 0.4023 0.4518; 0.6613 0.0090 0.7129; 0.8286 0.2540 0.7096; 0.6783 0.1698 0.9654; 0.8183 0.4121 0.9688; 0.6533 0.4966 0.2233; 0.8453 0.7593 0.2033; 0.6790 0.6743 0.4491; 0.8362 0.9201 0.4755; 0.6818 0.5056 0.7009; 0.8345 0.7382 0.7142; 0.6720 0.6535 0.9721; 0.8350 0.9159 0.9366"}}, "notes_on_the_results": {"doubts": ["The wurtzite phase's softest strain has a modulus of 26 GPa in r²SCAN+rVV10, 24 GPa in r²SCAN, 25 GPa in PBEsol, 38 GPa in LDA and 22 GPa in HSE06, so the constants d that involve it are uncertain."]}, "run_times": ["one phase's search with PET-MAD, and its r²SCAN+rVV10 relaxations in our DFT code (96 atoms): 185 s on 4 vCPUs (AMD EPYC).", "one phase's search with PET-MAD, and its r²SCAN+rVV10 relaxations in our DFT code (96 atoms): 165 s on 8 vCPUs (AMD EPYC).", "r²SCAN+rVV10 relaxations and responses to fields and strains, for 1 phase, in our DFT code (96 atoms): 146 s on one H200.", "the phases relaxed again in r²SCAN, in our DFT code, with steps from PET-MAD (96 atoms): 88 s on 4 vCPUs (AMD EPYC).", "r²SCAN relaxations and responses to fields and strains, for 1 phase, in our DFT code (96 atoms): 84 s on one H200.", "the phases relaxed again in PBEsol, in our DFT code, with steps from PET-MAD (96 atoms): 92 s on 4 vCPUs (AMD EPYC).", "PBEsol relaxations and responses to fields and strains, for 1 phase, in our DFT code (96 atoms): 74 s on one H100.", "the phases relaxed again in LDA, in our DFT code, with steps from PET-MAD (96 atoms): 77 s on 4 vCPUs (AMD EPYC).", "LDA relaxations and responses to fields and strains, for 1 phase, in our DFT code (96 atoms): 65 s on one H200.", "HSE06 relaxations and responses to fields and strains, for 1 phase, in our DFT code (96 atoms): 193 s on one H200."]}